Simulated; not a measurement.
{"formula": "VCr3Ir4", "space_group": "I4/mmm", "property": "magnetic ground state among collinear orders", "method": {"name": "r²SCAN", "program": "dft", "known_error": "On metals of V to Ni other than oxides and halides in our tests, it told rightly whether a magnet has a net moment or is an antiferromagnet in 82 of 96, made strong magnets' net moments 14% too large on average, and gave moments to 13 of 22 that have no magnetic order. Its competing phases and elements may have used any of our builds. Put on one zero, their energies agreed within 0.13 meV per atom in nine of ten, but about one magnetic run in fifty ended in another state."}, "notes": ["The moments are spins alone, and a site's is that within a sphere whose radius is about 0.4 of its atom's shortest bond.", "A label such as Cr1 counts that element's sites, in the structure's order.", "The values with spin–orbit coupling rest on a further run, with no atom moved and the spins started along c. All the others leave it out.", "r²SCAN puts the magnetic metals Cr, Fe and Co too low in energy beside many of their compounds, so one that has been made can seem unstable, most of all where that element is among its competing phases.", "Plain r²SCAN's moments in the antiferromagnetic metals that we tested were about right where the measured ones are large, but 1 to 2 μB too high where those are about 2 μB or less. Plain r²SCAN also gives moments, small or large, to many metals that have no magnetic order.", "r²SCAN's large moments on Cr made several metals' volumes over 5% too large in our tests."], "caution": "Some of these results are doubtful; see the notes after them.", "values": {"magnetic_order": "antiferromagnetic", "kind_of_order_is_decided_in_this_method": true, "net_moment_μB_per_formula_unit": 0.0, "site_moments_μB": {"V": [0.04, -0.04], "Cr1": [2.55, -2.55], "Cr2": [2.73, -2.73], "Ir": [0.05, -0.05]}, "with_spin_orbit": {"sizes_of_spin_moments_μB": {"Cr": {"from": 2.55, "to": 2.73}}}, "without_it_on_the_same_k_points": {"sizes_of_spin_moments_μB": {"Cr": {"from": 2.56, "to": 2.73}}}, "list_of_orders": [{"order": "the ground state's order (spins opposed in all of the Cr2–Cr2 pairs at 2.77 Å, none of the Cr1–Cr2 pairs at 3.55 Å and none of the Cr1–Cr1 pairs at 3.92 Å)", "energy_meV_per_magnetic_atom": -162}, {"order": "spins opposed in half of the Cr2–Cr2 pairs at 2.77 Å, all of the Cr1–Cr2 pairs at 3.55 Å and all of the Cr1–Cr1 pairs at 3.92 Å", "energy_meV_per_magnetic_atom": -123}, {"order": "spins opposed in all of the Cr2–Cr2 pairs at 2.77 Å, half of the Cr1–Cr2 pairs at 3.55 Å and none of the Cr1–Cr1 pairs at 3.92 Å", "energy_meV_per_magnetic_atom": -120}, {"order": "parallel spins", "energy_meV_per_magnetic_atom": 0}]}, "structure": {"cell": {"a": 3.879, "c": 14.556}, "sites": [["V", "2a", 0, 0, 0], ["Cr", "2b", 0, 0, 0.5], ["Cr", "4e", 0, 0, 0.25], ["Ir", "8g", 0, 0.5, 0.1215]], "relaxed_in": "r²SCAN", "starting_structure": "a calculated one from the Alexandria database"}, "ground_state": {"method": "r²SCAN", "program": "dft", "energy_above_hull_meV_per_atom": 15}, "notes_on_the_results": {"notes": ["By their coarse meshes of k-points, the list's energies can be several meV off.", "Spins are opposed in all of the Cr2–Cr2 pairs at 2.74 Å and in none of the Cr1–Cr2 pairs at 3.64 Å. The spins form alternating (100) layers, 1.9 Å apart.", "This is the lowest state found from ten collinear starts. The list's distances and energies, per Cr, are from rougher runs with fewer k-points, on the structure relaxed from parallel spins. With the two compared states relaxed and with the full k-points, this state lies 187 meV per Cr below parallel spins. The list leaves out further states, from −79 up."]}}